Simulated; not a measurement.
{"material": "amorphous AlNbO₄ on 4H-SiC", "family": "amorphous insulators on GaN and silicon carbide", "design": {"channel": "4H-SiC", "host": "Nb", "guest": "Al", "share": 0.5, "nitrogen": 0}, "what": "one periodic stack of amorphous AlNbO₄ and 4H-SiC(0001), with two interfaces", "formula": "Al17Nb17C120H24O80Si120", "method": "Quenched from the melt with the learned potential PET-MAD, and partly relaxed in r²SCAN with the channel's inner planes held. The barriers use this stack's line-up, HSE06 edges for the channel, and dielectric-dependent PBE0 edges for the vibrating glass. The channel is two mirrored halves, whose backs are capped with hydrogen and face each other across a gap.", "check_against_measurements": {"summary": "Barriers for holes were compared with 18 photoemission values from three groups, mostly of simple oxides on GaN. A change of insulator within one group's values was 0.63 eV off, against 1.03 eV for predicting no change, but among the metal oxides alone it was hardly better than predicting no change. Barriers for electrons failed the same check (1.6 eV off, no better than no change), and oxynitrides, the interface's own dipole and the other properties are unchecked.", "properties": {"barrier for holes": {"bar": "missed, with an error in a change of 0.63 eV, where 0.5 was allowed and predicting no change gives 1.03", "least_change_taken_as_resolved": "0.65 eV"}}, "failed": {"barrier for electrons": "an error in a change of 1.63 eV, against a bar of 0.50 and 1.60 for predicting no change"}}, "known_limit": "Against 12 measured cases on GaN and SiC, ten of this method's conduction edges were within about 0.8 eV, as often high as low. MgO's was about 3 eV too low, and that of an oxide of Al and Ti 1.5 eV too high. So a change in the barrier for electrons between insulators was no better than predicting none.", "caveats": ["By our own rule, a cell is partly crystallised if its cations' strongest Bragg peak is over half a perfect crystal's. Glassy ones have 0.15 to 0.4 of it, and some lie between.", "The hybrid's gaps of these glasses can miss those of real films by about 2 eV either way. Silica's is 9.9 eV against a measured 8.9 (Afanas'ev and Stesmans, 2000), and MgO's barriers on GaN are 2.3 eV for holes and 0.1 for electrons, against a measured 1.2 and 2.8 (Supardan and colleagues, 2019)."], "against_photoemission": "This very pair wasn't compared. In the check's Al₂O₃ on 4H-SiC, the insulator's conduction edge over the channel's valence edge is 0.82 eV below one group's measured value, and the barrier for holes is 0.71 eV above one group's measured value. In the check's Al₂Hf₂O₇ on 4H-SiC, the insulator's conduction edge over the channel's valence edge is 0.24 eV below one group's measured value, and the barrier for holes is 1.01 eV above one group's measured value. This design may miss by another amount.", "quench_ps": 13.8, "partly_crystallised": false, "strongest_bragg_peak_of_the_cations": 0.219, "barriers_ev": {"electrons": -0.635, "holes": 3.359}, "r2scan_gap_at_one_k_point_ev": 1.106, "largest_force_left_ev_angstrom": 0.103, "structure_from_learned_potential": {"lattice_angstrom": [[9.228, 5.328, 0.0], [-9.228, 5.328, 0.0], [0.0, 0.0, 45.83]], "sites_fractional": [["Si", 0.001, 0.5092, 0.5988], ["Si", 0.1669, 0.8386, 0.598], ["Si", 0.9971, 0.9997, 0.5957], ["Si", 0.1622, 0.3345, 0.5972], ["Si", 0.3281, 0.6646, 0.6001], ["Si", 0.3289, 0.1703, 0.5978], ["Si", 0.4955, 0.4992, 0.5958], ["Si", 0.6656, 0.8348, 0.5989], ["Si", 0.5069, 0.008, 0.6011], ["Si", 0.6638, 0.3348, 0.5966], ["Si", 0.8291, 0.6631, 0.5984], ["Si", 0.8361, 0.1747, 0.5974], ["C", 0.1675, 0.6724, 0.5845], ["C", 0.3357, 0.005, 0.5861], ["C", 0.1635, 0.1682, 0.5834], ["C", 0.3299, 0.5012, 0.5838], ["C", 0.497, 0.8346, 0.5865], ["C", 0.4957, 0.3325, 0.5832], ["C", 0.6653, 0.6671, 0.5846], ["C", 0.8316, 0.0029, 0.5842], ["C", 0.6672, 0.1694, 0.5839], ["C", 0.8323, 0.501, 0.5838], ["C", 0.9965, 0.8315, 0.584], ["C", 0.0009, 0.3416, 0.5839], ["Si", 0.167, 0.6676, 0.5434], ["Si", 0.3343, 0.0008, 0.5439], ["Si", 0.1664, 0.1672, 0.5426], ["Si", 0.3324, 0.5005, 0.543], ["Si", 0.4989, 0.8336, 0.5443], ["Si", 0.4989, 0.3326, 0.5426], ["Si", 0.6668, 0.6669, 0.5432], ["Si", 0.8326, 0.0004, 0.5431], ["Si", 0.6665, 0.1666, 0.5432], ["Si", 0.8336, 0.5002, 0.543], ["Si", 0.9991, 0.8322, 0.543], ["Si", 0.0002, 0.3353, 0.543], ["C", 0.1667, 0.5, 0.5294], ["C", 0.3333, 0.8333, 0.5294], ["C", 0.1667, 1.0, 0.5294], ["C", 0.3333, 0.3333, 0.5294], ["C", 0.5, 0.6667, 0.5294], ["C", 0.5, 0.1667, 0.5294], ["C", 0.6667, 0.5, 0.5294], ["C", 0.8333, 0.8333, 0.5294], ["C", 0.6667, 1.0, 0.5294], ["C", 0.8333, 0.3333, 0.5294], ["C", 0.0, 0.6667, 0.5294], ["C", 0.0, 0.1667, 0.5294], ["Si", 0.1667, 0.5, 0.4881], ["Si", 0.3333, 0.8333, 0.4881], ["Si", 0.1667, 1.0, 0.4881], ["Si", 0.3333, 0.3333, 0.4881], ["Si", 0.5, 0.6667, 0.4881], ["Si", 0.5, 0.1667, 0.4881], ["Si", 0.6667, 0.5, 0.4881], ["Si", 0.8333, 0.8333, 0.4881], ["Si", 0.6667, 1.0, 0.4881], ["Si", 0.8333, 0.3333, 0.4881], ["Si", 0.0, 0.6667, 0.4881], ["Si", 0.0, 0.1667, 0.4881], ["C", 0.1667, 0.6667, 0.4743], ["C", 0.3333, 0.0, 0.4743], ["C", 0.1667, 0.1667, 0.4743], ["C", 0.3333, 0.5, 0.4743], ["C", 0.5, 0.8333, 0.4743], ["C", 0.5, 0.3333, 0.4743], ["C", 0.6667, 0.6667, 0.4743], ["C", 0.8333, 0.0, 0.4743], ["C", 0.6667, 0.1667, 0.4743], ["C", 0.8333, 0.5, 0.4743], ["C", 0.0, 0.8333, 0.4743], ["C", 0.0, 0.3333, 0.4743], ["Si", 0.1667, 0.6667, 0.4331], ["Si", 0.3333, 0.0, 0.4331], ["Si", 0.1667, 0.1667, 0.4331], ["Si", 0.3333, 0.5, 0.4331], ["Si", 0.5, 0.8333, 0.4331], ["Si", 0.5, 0.3333, 0.4331], ["Si", 0.6667, 0.6667, 0.4331], ["Si", 0.8333, 0.0, 0.4331], ["Si", 0.6667, 0.1667, 0.4331], ["Si", 0.8333, 0.5, 0.4331], ["Si", 0.0, 0.8333, 0.4331], ["Si", 0.0, 0.3333, 0.4331], ["C", 1.0, 0.5, 0.4195], ["C", 0.1667, 0.8333, 0.4195], ["C", 0.0, 0.0, 0.4195], ["C", 0.1667, 0.3333, 0.4195], ["C", 0.3333, 0.6667, 0.4195], ["C", 0.3333, 0.1667, 0.4195], ["C", 0.5, 0.5, 0.4195], ["C", 0.6667, 0.8333, 0.4195], ["C", 0.5, 1.0, 0.4195], ["C", 0.6667, 0.3333, 0.4195], ["C", 0.8333, 0.6667, 0.4195], ["C", 0.8333, 0.1667, 0.4195], ["Si", 1.0, 0.5, 0.3782], ["Si", 0.1667, 0.8333, 0.3782], ["Si", 0.0, 0.0, 0.3782], ["Si", 0.1667, 0.3333, 0.3782], ["Si", 0.3333, 0.6667, 0.3782], ["Si", 0.3333, 0.1667, 0.3782], ["Si", 0.5, 0.5, 0.3782], ["Si", 0.6667, 0.8333, 0.3782], ["Si", 0.5, 1.0, 0.3782], ["Si", 0.6667, 0.3333, 0.3782], ["Si", 0.8333, 0.6667, 0.3782], ["Si", 0.8333, 0.1667, 0.3782], ["C", 0.1667, 0.6667, 0.3644], ["C", 0.3333, 0.0, 0.3644], ["C", 0.1667, 0.1667, 0.3644], ["C", 0.3333, 0.5, 0.3644], ["C", 0.5, 0.8333, 0.3644], ["C", 0.5, 0.3333, 0.3644], ["C", 0.6667, 0.6667, 0.3644], ["C", 0.8333, 0.0, 0.3644], ["C", 0.6667, 0.1667, 0.3644], ["C", 0.8333, 0.5, 0.3644], ["C", 0.0, 0.8333, 0.3644], ["C", 0.0, 0.3333, 0.3644], ["H", 0.1667, 0.6667, 0.3411], ["H", 0.3333, 0.0, 0.3411], ["H", 0.1667, 0.1667, 0.3411], ["H", 0.3333, 0.5, 0.3411], ["H", 0.5, 0.8333, 0.3411], ["H", 0.5, 0.3333, 0.3411], ["H", 0.6667, 0.6667, 0.3411], ["H", 0.8333, 0.0, 0.3411], ["H", 0.6667, 0.1667, 0.3411], ["H", 0.8333, 0.5, 0.3411], ["H", 0.0, 0.8333, 0.3411], ["H", 0.0, 0.3333, 0.3411], ["Si", 0.9982, 0.4984, 0.0003], ["Si", 0.1699, 0.8362, 0.9993], ["Si", 0.0016, 0.0013, 0.9983], ["Si", 0.1682, 0.3379, 0.9996], ["Si", 0.3361, 0.6673, 0.9985], ["Si", 0.3429, 0.1772, 0.9969], ["Si", 0.5008, 0.5045, 0.0031], ["Si", 0.6661, 0.8387, 0.9983], ["Si", 0.4984, 0.0033, 0.0005], ["Si", 0.6694, 0.3395, 0.0007], ["Si", 0.8372, 0.6689, 0.9996], ["Si", 0.8309, 0.1673, 0.0002], ["C", 0.1674, 0.6664, 0.0127], ["C", 0.3338, 0.0061, 0.0131], ["C", 0.1701, 0.1701, 0.0114], ["C", 0.332, 0.5012, 0.0148], ["C", 0.4995, 0.8351, 0.0136], ["C", 0.5034, 0.3376, 0.0148], ["C", 0.6704, 0.6735, 0.0131], ["C", 0.8349, 0.0025, 0.013], ["C", 0.6679, 0.1707, 0.014], ["C", 0.8359, 0.5027, 0.0147], ["C", 0.0024, 0.8368, 0.0133], ["C", 0.9996, 0.3323, 0.0135], ["Si", 0.167, 0.6667, 0.0543], ["Si", 0.3332, 0.0015, 0.0543], ["Si", 0.1677, 0.1671, 0.0538], ["Si", 0.3325, 0.5001, 0.0553], ["Si", 0.4997, 0.8332, 0.0545], ["Si", 0.5002, 0.3332, 0.0552], ["Si", 0.6678, 0.6687, 0.0546], ["Si", 0.8335, 0.0002, 0.0544], ["Si", 0.667, 0.1674, 0.0549], ["Si", 0.8338, 0.5006, 0.0552], ["Si", 0.0005, 0.8341, 0.0544], ["Si", 0.9999, 0.3329, 0.0549], ["C", 0.1667, 0.5, 0.0686], ["C", 0.3333, 0.8333, 0.0686], ["C", 0.1667, 1.0, 0.0686], ["C", 0.3333, 0.3333, 0.0686], ["C", 0.5, 0.6667, 0.0686], ["C", 0.5, 0.1667, 0.0686], ["C", 0.6667, 0.5, 0.0686], ["C", 0.8333, 0.8333, 0.0686], ["C", 0.6667, 1.0, 0.0686], ["C", 0.8333, 0.3333, 0.0686], ["C", 0.0, 0.6667, 0.0686], ["C", 0.0, 0.1667, 0.0686], ["Si", 0.1667, 0.5, 0.1099], ["Si", 0.3333, 0.8333, 0.1099], ["Si", 0.1667, 1.0, 0.1099], ["Si", 0.3333, 0.3333, 0.1099], ["Si", 0.5, 0.6667, 0.1099], ["Si", 0.5, 0.1667, 0.1099], ["Si", 0.6667, 0.5, 0.1099], ["Si", 0.8333, 0.8333, 0.1099], ["Si", 0.6667, 1.0, 0.1099], ["Si", 0.8333, 0.3333, 0.1099], ["Si", 0.0, 0.6667, 0.1099], ["Si", 0.0, 0.1667, 0.1099], ["C", 0.1667, 0.6667, 0.1236], ["C", 0.3333, 0.0, 0.1236], ["C", 0.1667, 0.1667, 0.1236], ["C", 0.3333, 0.5, 0.1236], ["C", 0.5, 0.8333, 0.1236], ["C", 0.5, 0.3333, 0.1236], ["C", 0.6667, 0.6667, 0.1236], ["C", 0.8333, 0.0, 0.1236], ["C", 0.6667, 0.1667, 0.1236], ["C", 0.8333, 0.5, 0.1236], ["C", 0.0, 0.8333, 0.1236], ["C", 0.0, 0.3333, 0.1236], ["Si", 0.1667, 0.6667, 0.1648], ["Si", 0.3333, 0.0, 0.1648], ["Si", 0.1667, 0.1667, 0.1648], ["Si", 0.3333, 0.5, 0.1648], ["Si", 0.5, 0.8333, 0.1648], ["Si", 0.5, 0.3333, 0.1648], ["Si", 0.6667, 0.6667, 0.1648], ["Si", 0.8333, 0.0, 0.1648], ["Si", 0.6667, 0.1667, 0.1648], ["Si", 0.8333, 0.5, 0.1648], ["Si", 0.0, 0.8333, 0.1648], ["Si", 0.0, 0.3333, 0.1648], ["C", 1.0, 0.5, 0.1784], ["C", 0.1667, 0.8333, 0.1784], ["C", 0.0, 0.0, 0.1784], ["C", 0.1667, 0.3333, 0.1784], ["C", 0.3333, 0.6667, 0.1784], ["C", 0.3333, 0.1667, 0.1784], ["C", 0.5, 0.5, 0.1784], ["C", 0.6667, 0.8333, 0.1784], ["C", 0.5, 1.0, 0.1784], ["C", 0.6667, 0.3333, 0.1784], ["C", 0.8333, 0.6667, 0.1784], ["C", 0.8333, 0.1667, 0.1784], ["Si", 1.0, 0.5, 0.2198], ["Si", 0.1667, 0.8333, 0.2198], ["Si", 0.0, 0.0, 0.2198], ["Si", 0.1667, 0.3333, 0.2198], ["Si", 0.3333, 0.6667, 0.2198], ["Si", 0.3333, 0.1667, 0.2198], ["Si", 0.5, 0.5, 0.2198], ["Si", 0.6667, 0.8333, 0.2198], ["Si", 0.5, 1.0, 0.2198], ["Si", 0.6667, 0.3333, 0.2198], ["Si", 0.8333, 0.6667, 0.2198], ["Si", 0.8333, 0.1667, 0.2198], ["C", 0.1667, 0.6667, 0.2335], ["C", 0.3333, 0.0, 0.2335], ["C", 0.1667, 0.1667, 0.2335], ["C", 0.3333, 0.5, 0.2335], ["C", 0.5, 0.8333, 0.2335], ["C", 0.5, 0.3333, 0.2335], ["C", 0.6667, 0.6667, 0.2335], ["C", 0.8333, 0.0, 0.2335], ["C", 0.6667, 0.1667, 0.2335], ["C", 0.8333, 0.5, 0.2335], ["C", 0.0, 0.8333, 0.2335], ["C", 0.0, 0.3333, 0.2335], ["H", 0.1667, 0.6667, 0.2569], ["H", 0.3333, 0.0, 0.2569], ["H", 0.1667, 0.1667, 0.2569], ["H", 0.3333, 0.5, 0.2569], ["H", 0.5, 0.8333, 0.2569], ["H", 0.5, 0.3333, 0.2569], ["H", 0.6667, 0.6667, 0.2569], ["H", 0.8333, 0.0, 0.2569], ["H", 0.6667, 0.1667, 0.2569], ["H", 0.8333, 0.5, 0.2569], ["H", 0.0, 0.8333, 0.2569], ["H", 0.0, 0.3333, 0.2569], ["O", 0.1634, 0.3565, 0.963], ["O", 0.4543, 0.4676, 0.9188], ["Nb", 0.6867, 0.0136, 0.8184], ["Al", 0.684, 0.865, 0.67], ["O", 0.9301, 0.3862, 0.9136], ["O", 0.4851, 0.7357, 0.7487], ["Nb", 0.494, 0.8847, 0.7206], ["O", 0.7634, 0.0559, 0.6773], ["Nb", 0.5121, 0.6548, 0.8554], ["Al", 0.6386, 0.1225, 0.6671], ["Al", 0.1553, 0.8232, 0.9282], ["O", 0.0058, 0.9069, 0.8149], ["Nb", 0.8479, 0.0521, 0.753], ["O", 0.3225, 0.163, 0.6868], ["O", 0.0551, 0.5092, 0.7941], ["O", 0.6668, 0.8618, 0.9629], ["O", 0.5802, 0.9987, 0.9122], ["O", 0.2206, 0.5033, 0.9133], ["O", 0.1796, 0.8354, 0.9647], ["O", 0.8831, 0.1193, 0.829], ["O", 0.9469, 0.2564, 0.7468], ["Nb", 0.6581, 0.6398, 0.9086], ["O", 0.3869, 0.0055, 0.8604], ["O", 0.3647, 0.7147, 0.8558], ["Al", 0.1966, 0.4807, 0.6565], ["Al", 0.913, 0.4273, 0.6973], ["Al", 0.3637, 0.0173, 0.8213], ["O", 0.1504, 0.9739, 0.9153], ["O", 0.0819, 0.5393, 0.8569], ["O", 0.6678, 0.0269, 0.7349], ["O", 0.5136, 0.8004, 0.6877], ["O", 0.3096, 0.1761, 0.6342], ["O", 0.8763, 0.9293, 0.73], ["Nb", 0.0849, 0.9549, 0.7732], ["Nb", 0.092, 0.5503, 0.8984], ["Al", 0.9425, 0.197, 0.6641], ["O", 0.4798, 0.481, 0.6311], ["O", 0.9983, 0.9978, 0.9625], ["O", 0.2351, 0.8096, 0.8196], ["Nb", 0.1365, 0.0323, 0.663], ["O", 0.9009, 0.5814, 0.6832], ["Al", 0.3362, 0.5044, 0.9434], ["O", 0.6936, 0.4873, 0.9208], ["O", 0.3034, 0.6356, 0.6351], ["O", 0.0066, 0.0832, 0.7785], ["O", 0.0528, 0.1283, 0.6791], ["O", 0.8501, 0.1948, 0.6322], ["O", 0.8158, 0.8272, 0.9155], ["Nb", 0.9962, 0.0045, 0.9203], ["O", 0.489, 0.5005, 0.9676], ["O", 0.5102, 0.0134, 0.9657], ["O", 0.1987, 0.0708, 0.7385], ["Nb", 0.9064, 0.3868, 0.7694], ["O", 0.834, 0.6453, 0.6347], ["O", 0.5185, 0.0256, 0.8038], ["O", 0.6173, 0.978, 0.8559], ["O", 0.0082, 0.9983, 0.6313], ["O", 0.5846, 0.44, 0.6809], ["O", 0.8447, 0.657, 0.9647], ["O", 0.5014, 0.0529, 0.6957], ["Al", 0.5904, 0.2134, 0.7873], ["O", 0.6735, 0.3617, 0.9648], ["O", 0.4851, 0.4644, 0.7827], ["O", 0.1513, 0.3301, 0.6331], ["O", 0.2148, 0.2218, 0.8233], ["Nb", 0.0332, 0.0719, 0.8346], ["Al", 0.6461, 0.0029, 0.9478], ["O", 0.4294, 0.4697, 0.8424], ["O", 0.3184, 0.4537, 0.6798], ["O", 0.0009, 0.179, 0.92], ["O", 0.0334, 0.3838, 0.6795], ["Nb", 0.5474, 0.6954, 0.7835], ["Nb", 0.87, 0.7426, 0.714], ["O", 0.0507, 0.8495, 0.6826], ["O", 0.3752, 0.2132, 0.9621], ["O", 0.0008, 0.6499, 0.9192], ["O", 0.9721, 0.4671, 0.9645], ["Al", 0.0067, 0.6955, 0.6524], ["O", 0.7607, 0.2018, 0.7895], ["O", 0.7249, 0.5758, 0.7301], ["O", 0.7021, 0.9234, 0.7818], ["O", 0.9329, 0.4783, 0.7339], ["O", 0.5326, 0.0315, 0.636], ["O", 0.0002, 0.7888, 0.7491], ["O", 0.0164, 0.0312, 0.8729], ["O", 0.3542, 0.6163, 0.8027], ["Al", 0.6619, 0.5164, 0.7663], ["O", 0.7648, 0.7732, 0.6862], ["O", 0.7307, 0.4081, 0.7789], ["O", 0.7181, 0.6919, 0.7787], ["O", 0.8225, 0.1649, 0.9628], ["O", 0.4761, 0.2294, 0.8144], ["Al", 0.7348, 0.4558, 0.6608], ["O", 0.3253, 0.8948, 0.7333], ["Nb", 0.2073, 0.633, 0.8234], ["Al", 0.8494, 0.5175, 0.944], ["Al", 0.5228, 0.3751, 0.946], ["O", 0.6525, 0.34, 0.6316], ["O", 0.7487, 0.3074, 0.6799], ["Al", 0.9855, 0.307, 0.9432], ["O", 0.3434, 0.6505, 0.9636], ["O", 0.6151, 0.7875, 0.8241], ["O", 0.2589, 0.0103, 0.7899], ["O", 0.1535, 0.8453, 0.6341], ["O", 0.508, 0.1986, 0.7515], ["O", 0.6732, 0.8324, 0.6335], ["O", 0.0119, 0.5395, 0.6345], ["Al", 0.3989, 0.3425, 0.8142], ["Nb", 0.4075, 0.3621, 0.6642], ["O", 0.5269, 0.7175, 0.8954], ["Nb", 0.3701, 0.088, 0.7242], ["Nb", 0.4468, 0.9014, 0.8831], ["O", 0.6809, 0.6349, 0.8692], ["O", 0.262, 0.7807, 0.9039]]}, "structure_after_r2scan": {"lattice_angstrom": [[9.228, 5.328, 0.0], [-9.228, 5.328, 0.0], [0.0, 0.0, 45.83]], "sites_fractional": [["Si", 0.9983, 0.5046, 0.5987], ["Si", 0.1672, 0.836, 0.5973], ["Si", 0.9971, 0.9968, 0.5964], ["Si", 0.1594, 0.3281, 0.5969], ["Si", 0.3266, 0.6587, 0.6006], ["Si", 0.3297, 0.1669, 0.5969], ["Si", 0.4954, 0.4958, 0.5958], ["Si", 0.666, 0.8304, 0.5989], ["Si", 0.5068, 0.0031, 0.6009], ["Si", 0.6614, 0.3311, 0.5963], ["Si", 0.8294, 0.6601, 0.5986], ["Si", 0.8327, 0.1707, 0.5974], ["C", 0.1668, 0.6684, 0.5849], ["C", 0.3361, 0.0016, 0.5857], ["C", 0.1629, 0.1642, 0.5834], ["C", 0.3282, 0.4962, 0.5843], ["C", 0.4963, 0.8295, 0.5869], ["C", 0.4954, 0.3302, 0.5829], ["C", 0.6652, 0.6638, 0.5847], ["C", 0.8314, 0.0004, 0.5847], ["C", 0.6657, 0.1665, 0.5839], ["C", 0.8304, 0.4975, 0.5838], ["C", 0.9961, 0.8293, 0.5843], ["C", 0.9987, 0.337, 0.5842], ["Si", 0.1671, 0.667, 0.5435], ["Si", 0.3346, 0.0002, 0.5436], ["Si", 0.1661, 0.1664, 0.5425], ["Si", 0.332, 0.4996, 0.543], ["Si", 0.4987, 0.8324, 0.5444], ["Si", 0.4989, 0.3323, 0.5423], ["Si", 0.6669, 0.6662, 0.5432], ["Si", 0.8328, 0.0001, 0.5432], ["Si", 0.6664, 0.1663, 0.543], ["Si", 0.8332, 0.4996, 0.5429], ["Si", 0.9986, 0.8318, 0.543], ["Si", 0.9996, 0.3345, 0.543], ["C", 0.1667, 0.5, 0.5294], ["C", 0.3333, 0.8333, 0.5294], ["C", 0.1667, 1.0, 0.5294], ["C", 0.3333, 0.3333, 0.5294], ["C", 0.5, 0.6667, 0.5294], ["C", 0.5, 0.1667, 0.5294], ["C", 0.6667, 0.5, 0.5294], ["C", 0.8333, 0.8333, 0.5294], ["C", 0.6667, 1.0, 0.5294], ["C", 0.8333, 0.3333, 0.5294], ["C", 0.0, 0.6667, 0.5294], ["C", 0.0, 0.1667, 0.5294], ["Si", 0.1667, 0.5, 0.4881], ["Si", 0.3333, 0.8333, 0.4881], ["Si", 0.1667, 1.0, 0.4881], ["Si", 0.3333, 0.3333, 0.4881], ["Si", 0.5, 0.6667, 0.4881], ["Si", 0.5, 0.1667, 0.4881], ["Si", 0.6667, 0.5, 0.4881], ["Si", 0.8333, 0.8333, 0.4881], ["Si", 0.6667, 1.0, 0.4881], ["Si", 0.8333, 0.3333, 0.4881], ["Si", 0.0, 0.6667, 0.4881], ["Si", 0.0, 0.1667, 0.4881], ["C", 0.1667, 0.6667, 0.4743], ["C", 0.3333, 0.0, 0.4743], ["C", 0.1667, 0.1667, 0.4743], ["C", 0.3333, 0.5, 0.4743], ["C", 0.5, 0.8333, 0.4743], ["C", 0.5, 0.3333, 0.4743], ["C", 0.6667, 0.6667, 0.4743], ["C", 0.8333, 0.0, 0.4743], ["C", 0.6667, 0.1667, 0.4743], ["C", 0.8333, 0.5, 0.4743], ["C", 0.0, 0.8333, 0.4743], ["C", 0.0, 0.3333, 0.4743], ["Si", 0.1667, 0.6667, 0.4331], ["Si", 0.3333, 0.0, 0.4331], ["Si", 0.1667, 0.1667, 0.4331], ["Si", 0.3333, 0.5, 0.4331], ["Si", 0.5, 0.8333, 0.4331], ["Si", 0.5, 0.3333, 0.4331], ["Si", 0.6667, 0.6667, 0.4331], ["Si", 0.8333, 0.0, 0.4331], ["Si", 0.6667, 0.1667, 0.4331], ["Si", 0.8333, 0.5, 0.4331], ["Si", 0.0, 0.8333, 0.4331], ["Si", 0.0, 0.3333, 0.4331], ["C", 1.0, 0.5, 0.4195], ["C", 0.1667, 0.8333, 0.4195], ["C", 0.0, 0.0, 0.4195], ["C", 0.1667, 0.3333, 0.4195], ["C", 0.3333, 0.6667, 0.4195], ["C", 0.3333, 0.1667, 0.4195], ["C", 0.5, 0.5, 0.4195], ["C", 0.6667, 0.8333, 0.4195], ["C", 0.5, 1.0, 0.4195], ["C", 0.6667, 0.3333, 0.4195], ["C", 0.8333, 0.6667, 0.4195], ["C", 0.8333, 0.1667, 0.4195], ["Si", 1.0, 0.5, 0.3782], ["Si", 0.1667, 0.8333, 0.3782], ["Si", 0.0, 0.0, 0.3782], ["Si", 0.1667, 0.3333, 0.3782], ["Si", 0.3333, 0.6667, 0.3782], ["Si", 0.3333, 0.1667, 0.3782], ["Si", 0.5, 0.5, 0.3782], ["Si", 0.6667, 0.8333, 0.3782], ["Si", 0.5, 1.0, 0.3782], ["Si", 0.6667, 0.3333, 0.3782], ["Si", 0.8333, 0.6667, 0.3782], ["Si", 0.8333, 0.1667, 0.3782], ["C", 0.1667, 0.6667, 0.3644], ["C", 0.3333, 0.0, 0.3644], ["C", 0.1667, 0.1667, 0.3644], ["C", 0.3333, 0.5, 0.3644], ["C", 0.5, 0.8333, 0.3644], ["C", 0.5, 0.3333, 0.3644], ["C", 0.6667, 0.6667, 0.3644], ["C", 0.8333, 0.0, 0.3644], ["C", 0.6667, 0.1667, 0.3644], ["C", 0.8333, 0.5, 0.3644], ["C", 0.0, 0.8333, 0.3644], ["C", 0.0, 0.3333, 0.3644], ["H", 0.1667, 0.6667, 0.3411], ["H", 0.3333, 0.0, 0.3411], ["H", 0.1667, 0.1667, 0.3411], ["H", 0.3333, 0.5, 0.3411], ["H", 0.5, 0.8333, 0.3411], ["H", 0.5, 0.3333, 0.3411], ["H", 0.6667, 0.6667, 0.3411], ["H", 0.8333, 0.0, 0.3411], ["H", 0.6667, 0.1667, 0.3411], ["H", 0.8333, 0.5, 0.3411], ["H", 0.0, 0.8333, 0.3411], ["H", 0.0, 0.3333, 0.3411], ["Si", 0.9982, 0.4964, 0.0004], ["Si", 0.1699, 0.8333, 0.9994], ["Si", 0.0021, 0.9995, 0.999], ["Si", 0.168, 0.3355, 0.0004], ["Si", 0.3363, 0.6656, 0.9989], ["Si", 0.3418, 0.1746, 0.9974], ["Si", 0.5011, 0.5026, 0.0034], ["Si", 0.666, 0.8357, 0.999], ["Si", 0.4992, 0.0014, 0.0005], ["Si", 0.6691, 0.3374, 0.0011], ["Si", 0.8368, 0.6675, 1.0], ["Si", 0.8315, 0.1653, 0.0006], ["C", 0.1674, 0.6644, 0.0127], ["C", 0.3339, 0.0037, 0.0128], ["C", 0.1698, 0.1682, 0.0117], ["C", 0.3325, 0.4997, 0.0149], ["C", 0.4995, 0.8336, 0.0137], ["C", 0.503, 0.3357, 0.0148], ["C", 0.6703, 0.6712, 0.0133], ["C", 0.8351, 0.0005, 0.013], ["C", 0.6681, 0.1691, 0.0139], ["C", 0.8359, 0.5014, 0.0146], ["C", 0.0027, 0.8348, 0.0132], ["C", 0.9996, 0.3309, 0.0136], ["Si", 0.1669, 0.6661, 0.0543], ["Si", 0.3332, 0.001, 0.0543], ["Si", 0.1676, 0.1667, 0.0541], ["Si", 0.3326, 0.4998, 0.0554], ["Si", 0.4995, 0.8328, 0.0546], ["Si", 0.5002, 0.3329, 0.0553], ["Si", 0.6678, 0.6682, 0.0548], ["Si", 0.8335, 0.9998, 0.0546], ["Si", 0.667, 0.1672, 0.055], ["Si", 0.8339, 0.5004, 0.0552], ["Si", 0.0005, 0.8336, 0.0545], ["Si", 0.9997, 0.3326, 0.055], ["C", 0.1667, 0.5, 0.0686], ["C", 0.3333, 0.8333, 0.0686], ["C", 0.1667, 1.0, 0.0686], ["C", 0.3333, 0.3333, 0.0686], ["C", 0.5, 0.6667, 0.0686], ["C", 0.5, 0.1667, 0.0686], ["C", 0.6667, 0.5, 0.0686], ["C", 0.8333, 0.8333, 0.0686], ["C", 0.6667, 1.0, 0.0686], ["C", 0.8333, 0.3333, 0.0686], ["C", 0.0, 0.6667, 0.0686], ["C", 0.0, 0.1667, 0.0686], ["Si", 0.1667, 0.5, 0.1099], ["Si", 0.3333, 0.8333, 0.1099], ["Si", 0.1667, 1.0, 0.1099], ["Si", 0.3333, 0.3333, 0.1099], ["Si", 0.5, 0.6667, 0.1099], ["Si", 0.5, 0.1667, 0.1099], ["Si", 0.6667, 0.5, 0.1099], ["Si", 0.8333, 0.8333, 0.1099], ["Si", 0.6667, 1.0, 0.1099], ["Si", 0.8333, 0.3333, 0.1099], ["Si", 0.0, 0.6667, 0.1099], ["Si", 0.0, 0.1667, 0.1099], ["C", 0.1667, 0.6667, 0.1236], ["C", 0.3333, 0.0, 0.1236], ["C", 0.1667, 0.1667, 0.1236], ["C", 0.3333, 0.5, 0.1236], ["C", 0.5, 0.8333, 0.1236], ["C", 0.5, 0.3333, 0.1236], ["C", 0.6667, 0.6667, 0.1236], ["C", 0.8333, 0.0, 0.1236], ["C", 0.6667, 0.1667, 0.1236], ["C", 0.8333, 0.5, 0.1236], ["C", 0.0, 0.8333, 0.1236], ["C", 0.0, 0.3333, 0.1236], ["Si", 0.1667, 0.6667, 0.1648], ["Si", 0.3333, 0.0, 0.1648], ["Si", 0.1667, 0.1667, 0.1648], ["Si", 0.3333, 0.5, 0.1648], ["Si", 0.5, 0.8333, 0.1648], ["Si", 0.5, 0.3333, 0.1648], ["Si", 0.6667, 0.6667, 0.1648], ["Si", 0.8333, 0.0, 0.1648], ["Si", 0.6667, 0.1667, 0.1648], ["Si", 0.8333, 0.5, 0.1648], ["Si", 0.0, 0.8333, 0.1648], ["Si", 0.0, 0.3333, 0.1648], ["C", 1.0, 0.5, 0.1784], ["C", 0.1667, 0.8333, 0.1784], ["C", 0.0, 0.0, 0.1784], ["C", 0.1667, 0.3333, 0.1784], ["C", 0.3333, 0.6667, 0.1784], ["C", 0.3333, 0.1667, 0.1784], ["C", 0.5, 0.5, 0.1784], ["C", 0.6667, 0.8333, 0.1784], ["C", 0.5, 1.0, 0.1784], ["C", 0.6667, 0.3333, 0.1784], ["C", 0.8333, 0.6667, 0.1784], ["C", 0.8333, 0.1667, 0.1784], ["Si", 1.0, 0.5, 0.2198], ["Si", 0.1667, 0.8333, 0.2198], ["Si", 0.0, 0.0, 0.2198], ["Si", 0.1667, 0.3333, 0.2198], ["Si", 0.3333, 0.6667, 0.2198], ["Si", 0.3333, 0.1667, 0.2198], ["Si", 0.5, 0.5, 0.2198], ["Si", 0.6667, 0.8333, 0.2198], ["Si", 0.5, 1.0, 0.2198], ["Si", 0.6667, 0.3333, 0.2198], ["Si", 0.8333, 0.6667, 0.2198], ["Si", 0.8333, 0.1667, 0.2198], ["C", 0.1667, 0.6667, 0.2335], ["C", 0.3333, 0.0, 0.2335], ["C", 0.1667, 0.1667, 0.2335], ["C", 0.3333, 0.5, 0.2335], ["C", 0.5, 0.8333, 0.2335], ["C", 0.5, 0.3333, 0.2335], ["C", 0.6667, 0.6667, 0.2335], ["C", 0.8333, 0.0, 0.2335], ["C", 0.6667, 0.1667, 0.2335], ["C", 0.8333, 0.5, 0.2335], ["C", 0.0, 0.8333, 0.2335], ["C", 0.0, 0.3333, 0.2335], ["H", 0.1667, 0.6667, 0.2569], ["H", 0.3333, 0.0, 0.2569], ["H", 0.1667, 0.1667, 0.2569], ["H", 0.3333, 0.5, 0.2569], ["H", 0.5, 0.8333, 0.2569], ["H", 0.5, 0.3333, 0.2569], ["H", 0.6667, 0.6667, 0.2569], ["H", 0.8333, 0.0, 0.2569], ["H", 0.6667, 0.1667, 0.2569], ["H", 0.8333, 0.5, 0.2569], ["H", 0.0, 0.8333, 0.2569], ["H", 0.0, 0.3333, 0.2569], ["O", 0.163, 0.3523, 0.9637], ["O", 0.4522, 0.4635, 0.9192], ["Nb", 0.695, 0.987, 0.8189], ["Al", 0.7095, 0.8559, 0.6696], ["O", 0.9291, 0.3739, 0.9131], ["O", 0.5036, 0.7217, 0.7485], ["Nb", 0.5185, 0.8721, 0.7189], ["O", 0.7915, 0.0465, 0.6761], ["Nb", 0.5201, 0.6326, 0.8558], ["Al", 0.6711, 0.1173, 0.6631], ["Al", 0.1588, 0.8136, 0.9282], ["O", 0.0227, 0.8813, 0.8151], ["Nb", 0.8652, 0.0302, 0.7547], ["O", 0.3447, 0.1485, 0.6857], ["O", 0.0605, 0.4844, 0.7943], ["O", 0.666, 0.8545, 0.9633], ["O", 0.5839, 0.9856, 0.9124], ["O", 0.2169, 0.4941, 0.9144], ["O", 0.1775, 0.8274, 0.9646], ["O", 0.8913, 0.091, 0.8284], ["O", 0.9699, 0.2359, 0.7501], ["Nb", 0.6594, 0.6422, 0.9121], ["O", 0.3976, 0.9786, 0.8598], ["O", 0.3679, 0.6855, 0.856], ["Al", 0.2148, 0.4663, 0.6575], ["Al", 0.9256, 0.4141, 0.6959], ["Al", 0.3747, 0.9923, 0.8211], ["O", 0.1552, 0.9659, 0.9158], ["O", 0.0853, 0.5214, 0.8566], ["O", 0.694, 0.0089, 0.7346], ["O", 0.5369, 0.7827, 0.6872], ["O", 0.3161, 0.1722, 0.6335], ["O", 0.9001, 0.9075, 0.733], ["Nb", 0.0991, 0.9296, 0.7723], ["Nb", 0.0892, 0.5379, 0.8984], ["Al", 0.9689, 0.1906, 0.6601], ["O", 0.4832, 0.4769, 0.6312], ["O", 0.0019, 0.9968, 0.9629], ["O", 0.2449, 0.7844, 0.8196], ["Nb", 0.1519, 0.0256, 0.6625], ["O", 0.917, 0.5756, 0.6841], ["Al", 0.3345, 0.4989, 0.9446], ["O", 0.6922, 0.4858, 0.9214], ["O", 0.2998, 0.6219, 0.6358], ["O", 0.026, 0.0603, 0.7802], ["O", 0.078, 0.1264, 0.6797], ["O", 0.84, 0.1876, 0.6331], ["O", 0.8195, 0.8299, 0.9167], ["Nb", 0.0046, 0.002, 0.9214], ["O", 0.491, 0.499, 0.9678], ["O", 0.5139, 0.0109, 0.9656], ["O", 0.2165, 0.0435, 0.7379], ["Nb", 0.9153, 0.3617, 0.7693], ["O", 0.8387, 0.6431, 0.6353], ["O", 0.5289, 0.9995, 0.8035], ["O", 0.626, 0.9487, 0.8562], ["O", 0.0108, 0.0005, 0.6324], ["O", 0.6099, 0.4411, 0.6804], ["O", 0.8422, 0.6553, 0.9648], ["O", 0.533, 0.0409, 0.6951], ["Al", 0.6005, 0.1864, 0.7867], ["O", 0.6723, 0.3588, 0.9649], ["O", 0.492, 0.4372, 0.782], ["O", 0.1389, 0.3129, 0.6333], ["O", 0.2293, 0.1994, 0.8241], ["Nb", 0.0458, 0.0472, 0.8338], ["Al", 0.6499, 0.9983, 0.9485], ["O", 0.4504, 0.4501, 0.8419], ["O", 0.3309, 0.429, 0.6796], ["O", 0.0114, 0.1772, 0.9196], ["O", 0.0495, 0.3748, 0.679], ["Nb", 0.5528, 0.6682, 0.7832], ["Nb", 0.8851, 0.7191, 0.7144], ["O", 0.0688, 0.8436, 0.6827], ["O", 0.3724, 0.2096, 0.9624], ["O", 0.0017, 0.6405, 0.9192], ["O", 0.9699, 0.4624, 0.9645], ["Al", 0.0141, 0.6933, 0.6524], ["O", 0.7705, 0.1761, 0.7892], ["O", 0.7349, 0.5581, 0.7311], ["O", 0.7179, 0.8989, 0.7824], ["O", 0.9366, 0.4474, 0.7332], ["O", 0.5367, 0.0242, 0.6358], ["O", 0.0143, 0.7586, 0.749], ["O", 0.0251, 0.0147, 0.8723], ["O", 0.3607, 0.5894, 0.8026], ["Al", 0.6705, 0.4912, 0.7667], ["O", 0.7866, 0.7648, 0.6875], ["O", 0.7379, 0.3814, 0.7789], ["O", 0.7241, 0.6634, 0.7805], ["O", 0.8251, 0.1601, 0.9629], ["O", 0.4861, 0.203, 0.8138], ["Al", 0.7554, 0.4518, 0.6588], ["O", 0.3424, 0.872, 0.73], ["Nb", 0.2128, 0.6072, 0.8235], ["Al", 0.8479, 0.5147, 0.945], ["Al", 0.5199, 0.3696, 0.9466], ["O", 0.6461, 0.3346, 0.6315], ["O", 0.7643, 0.3012, 0.6777], ["Al", 0.988, 0.3011, 0.9433], ["O", 0.3444, 0.6476, 0.9638], ["O", 0.6179, 0.7609, 0.8237], ["O", 0.2709, 0.981, 0.7893], ["O", 0.157, 0.8438, 0.6335], ["O", 0.5197, 0.1686, 0.7507], ["O", 0.68, 0.8243, 0.6334], ["O", 0.9993, 0.5301, 0.6345], ["Al", 0.4106, 0.3181, 0.8139], ["Nb", 0.4341, 0.3522, 0.6634], ["O", 0.5269, 0.7111, 0.896], ["Nb", 0.3881, 0.0662, 0.7218], ["Nb", 0.4537, 0.8755, 0.8841], ["O", 0.6884, 0.6327, 0.8724], ["O", 0.2651, 0.7678, 0.9042]]}, "definitions": "The barrier for holes is the channel's valence edge less the insulator's, and that for electrons is the insulator's conduction edge less the channel's. By our own rule, the glass's valence edge passes over one filled level for every 20 anions, which in oxides usually puts it 0.2 to 0.7 eV under the highest, and with nitrogen can put it further. Its conduction edge passes over up to as many empty levels that are spread over fewer than ten atoms.", "run_times": ["r²SCAN and HSE06 on the channel's crystal (8 atoms): 8 s on 16 vCPUs (Intel Xeon).", "melt, quench and vibrations of the glass with PET-MAD, 6 runs (108 atoms): 1,263 to 2,820 s each on 4 vCPUs (AMD EPYC, Intel Xeon).", "r²SCAN relaxation of the glass in the DFT code, 6 runs (108 atoms): 169 to 514 s each on 16 vCPUs (AMD EPYC, Intel Xeon).", "levels of the glass in the DFT code, once with HSE06 and twice with dielectric-dependent PBE0, 6 runs (108 atoms): 266 to 486 s each on 16 vCPUs (AMD EPYC, Intel Xeon).", "melt and quench of the insulator on the channel with PET-MAD, 10 runs (282 atoms): 1,141 to 1,993 s each on 16 vCPUs (AMD EPYC).", "r²SCAN relaxation of the stack in the DFT code, 10 runs (378 atoms): 244 to 596 s each on 16 vCPUs (AMD EPYC, Intel Xeon)."]}